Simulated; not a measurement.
{"formula": "Ba6RhPdAu2", "space_group": "R3", "property": "Bader charges", "method": {"name": "r²SCAN, with Bader's analysis of the density", "program": "our DFT code", "known_error": "In our tests on over 100 crystals, our DFT code's and VASP's mean charges of an element differed by 0.01 e in the median, and by about 0.3 e at most, in perchlorates, where our DFT code's match a calculation with all the electrons."}, "notes": ["A Bader charge is not an oxidation state: in a salt it's usually smaller, and in an alloy it also counts how the atoms share the space.", "Our own script averages the atoms' charges, and gives any maximum of the density on a bond between two like atoms of a non-metal or metalloid to those atoms.", "Electrons between the atoms, as in an electride, count as an atom's unless the density has a maximum there.", "The values leave out spin–orbit coupling."], "values": {"mean_charges_e": {"Ba": 1.04, "Rh": -1.84, "Pd": -1.57, "Au": -1.41}, "mean_basin_volumes_Å3": {"Ba": 37.5, "Rh": 44.5, "Pd": 45.8, "Au": 47.6}}, "structure": {"cell": {"a": 7.965, "c": 22.399}, "sites": [["Ba", "9b", 0.0054, 0.3615, 0], ["Ba", "9b", 0.0312, 0.6855, 0.837], ["Rh", "3a", 0, 0, 0.256], ["Pd", "3a", 0, 0, 0.7542], ["Au", "3a", 0, 0, 0.0738], ["Au", "3a", 0, 0, 0.5765]], "relaxed_in": "r²SCAN", "starting_structure": "a calculated one from the Alexandria database"}, "ground_state": {"method": "r²SCAN", "program": "our DFT code", "energy_above_hull_meV_per_atom": 45, "magnetic_order": "none"}, "run_times": {"this_property": ["Our DFT code, r²SCAN single point with Bader charges (10 atoms, 245 k-points): 23 s on 16 vCPUs (AMD EPYC)."]}}